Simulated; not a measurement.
{"subject": "Diffusion of Mg along the Σ5 (001) twist boundary of Mo (bcc)", "series": ["Solutes and the host's own atoms diffusing along the Σ5 (001) twist boundary of Mo (bcc), in which the moving element changes", "Diffusion of Mg along grain boundaries of Mo (bcc), in which the boundary changes", "Diffusion of Mg along the Σ5 (001) twist boundary of metals, in which the host changes"], "method": "Plane-wave PAW r²SCAN, at a cutoff of 450 eV, with no spin–orbit coupling, zero-point energy, tunnelling or entropy. The periodic cell has 164 sites and one defect, 10.0 Å from its images. Its size is fixed, as are the atoms at its second boundary, 13.1 Å away. The perfect crystal's cell has 128 sites, and meshes that are about as dense. A learned potential proposed the defect's forms and the hops between them, some of several atoms at once, within about 4.5 Å of the boundary. An optimiser of ours then relaxed on r²SCAN's forces the forms that might be lowest, and the forms and saddles of the lowest routes, aiming at 0.03 eV/Å, on 4 k-points and with a Gaussian smearing of 0.25 eV. Those runs had no spin. It passed by those of the host's hops that the potential, corrected by the case's DFT results, put about 0.3 eV or more under their route's top. For some lesser hop it found only a path that stays under the route's top, and no saddle. Hops in which atoms pass from site to site in a ring round the cell were left out. Each relaxed hop was traced from end to end, in steps that move no atom by more than about 1 Å, so a short one may have no points but its ends and its top. No frequencies were calculated. Each energy is a single point on 22 k-points, with a search for lower electronic states, extrapolated from a smearing of 0.15 eV. There the program solves a few k-points and interpolates to the rest, and the search's trials take a coarser mesh. The other methods are such single points on r²SCAN's deciding structures, on 22 k-points, scaled to their own volume of Mo: PBEsol (300 eV, lengths × 0.9932) and RPBE (300 eV, lengths × 1.008). Lengths, charges and moments are r²SCAN's. A route is a chain of hops that carries Mg on without end, at least partly along the named direction, and its migration barrier is its highest point over that defect's lowest form. A guest and its vacancy or extra atom travel together, within about half the cell's width, so routes on which they part are left out. Each activation energy counts from the lowest state in its own cell, so where the boundary binds the mover it can have a higher one than the crystal and still carry more. An activation energy adds the cost of forming that defect from the lowest state of Mg in the same cell, with the host's atoms taken from or given to the perfect crystal.", "known_errors": "In random cases without a gap, a second search, twice as hard and on another potential, changed the easiest direction's value by 0.03 eV on average (2% of the mean value), and by over 0.1 eV in 4 of 32, and the other direction's by 0.02 eV on average (1% of the mean value), and by over 0.1 eV in 3 of 32. In tests, mostly of metals' grain boundaries, a new search in a cell of about twice the area changed the easiest direction's value by 0.15 eV on average (8% of the mean value), and by over 0.1 eV in 7 of 12, and the other direction's by 0.13 eV on average (6% of the mean value), and by over 0.1 eV in 3 of 11. One ordered boundary or interface at 0 K isn't a real one, which is more disordered and has many routes.", "lab_check": "This sort missed its lab check, of activation energies in metals. Differences between guests in one metal were off by 0.41 eV, or 148% of their measured size. Differences between metals' self-diffusion were off by 0.50 eV, or 54% of their measured size. Most guests' measurements are of the triple product, which includes segregation, and were compared with the route's top over the guest in the perfect crystal. The median of three of our higher-energy boundaries stood for a polycrystal. Each was taken in its easiest direction, though a real polycrystal needs the harder ones too.", "clean_boundary": {"method": "r²SCAN", "crystal": "bcc", "sigma": 5, "disorientation_deg": 36.87, "energy_J_m2": 2.285, "excess_volume_A": 0.18, "work_of_separation_J_m2": 4.71, "roomiest_hole_radius_A": 2.09, "roomiest_hole_radius_in_the_bulk_A": 1.76, "repeat_in_coincidence_cells": 1, "found_by": "A search of 1,030 trials on interatomic potentials, ranked by the learned PET-MAD, varied the grains' slide, the boundary's number of atoms and its repeat, at the crystal's composition. r²SCAN relaxed the lowest candidates, and this is the lowest of those that ended soundly, or the simplest that ties with it. Another form lies within 3% of its energy."}, "in_the_perfect_crystal": [{"defect": "Mg on a site", "searched": {"PET-MAD": {"starts": 5, "forms": 1}, "r²SCAN": {"forms": 1}}, "forms": [{"form": "A", "Mg": {"neighbours_A": {"Mo": [2.78, 2.78, 2.78, 2.78, 2.78, 2.78, 2.78, 2.78, 3.12, 3.12, 3.12, 3.12, 3.12, 3.12]}, "next_atom_beyond_those_A": 4.46, "Voronoi_volume_A3": 16.1, "from_the_nearest_Mo_site_A": 0.0, "Bader_charge_e": 1.56}, "over_the_lowest_form_eV": {"r²SCAN": 0.0}}], "lowest_form_over_the_lowest_state_of_Mg_here_eV": {"r²SCAN": 0.0, "PBEsol": 0.0, "RPBE": 0.0}}, {"defect": "Mg in place of Mo, with one Mo vacancy", "searched": {"PET-MAD": {"starts": 25, "forms": 6, "paths": 12}, "r²SCAN": {"forms": 2, "paths": 2}}, "forms": [{"form": "A", "Mg": {"neighbours_A": {"Mo": [2.75, 2.75, 2.75, 2.82, 2.82, 2.82, 2.93, 3.03, 3.03, 3.03, 3.22, 3.22, 3.22]}, "next_atom_beyond_those_A": 4.27, "Voronoi_volume_A3": 18.2, "from_the_nearest_Mo_site_A": 0.19, "Bader_charge_e": 1.55}, "emptiest_Mo_site_before_it_was_emptied": {"neighbours_A": {"Mo": [2.73, 2.73, 2.73, 2.73, 2.73, 2.73, 2.73, 2.73, 3.15, 3.15, 3.15, 3.15, 3.15, 3.15]}, "next_atom_beyond_those_A": 4.46, "Voronoi_volume_A3": 15.6}, "nearest_atom_to_that_site_now_A": 2.54, "Mg_to_that_A": 2.54, "over_the_lowest_form_eV": {"r²SCAN": 0.0}}, {"form": "B", "Mg": {"neighbours_A": {"Mo": [2.78, 2.78, 2.78, 2.78, 2.78, 2.78, 2.78, 2.78, 3.11, 3.11, 3.11, 3.12, 3.13, 3.13]}, "next_atom_beyond_those_A": 4.45, "Voronoi_volume_A3": 16.2, "from_the_nearest_Mo_site_A": 0.01, "Bader_charge_e": 1.56}, "emptiest_Mo_site_before_it_was_emptied": {"neighbours_A": {"Mo": [2.73, 2.73, 2.73, 2.73, 2.73, 2.73, 2.73, 2.73, 3.15, 3.15, 3.15, 3.15, 3.15, 3.15]}, "next_atom_beyond_those_A": 4.46, "Voronoi_volume_A3": 15.6}, "nearest_atom_to_that_site_now_A": 2.68, "Mg_to_that_A": 4.45, "over_the_lowest_form_eV": {"r²SCAN": 0.2}}], "lowest_form_over_the_lowest_state_of_Mg_here_eV": {"r²SCAN": 2.92, "PBEsol": 2.84, "RPBE": 2.62}, "main_hops": [{"hop": 1, "between_forms": ["A", "A"], "atoms_that_move_A": [["Mg", 2.35]], "Mg_at_the_top": {"neighbours_A": {"Mo": [2.71, 2.71, 2.71, 2.71, 2.71, 2.71]}, "next_atom_beyond_those_A": 3.38, "Voronoi_volume_A3": 19.9, "Bader_charge_e": 1.54}, "top_over_its_two_ends_eV": {"r²SCAN": [0.64, 0.64]}, "top_over_the_lowest_form_eV": {"r²SCAN": 0.64}}, {"hop": 2, "between_forms": ["A", "B"], "atoms_that_move_A": [["Mo", 2.66]], "Mo_at_the_top": {"neighbours_A": {"Mo": [2.65, 2.66, 2.66, 2.69, 2.69, 2.7]}, "next_atom_beyond_those_A": 3.14, "Voronoi_volume_A3": 19.2, "Bader_charge_e": 0.04}, "top_over_its_two_ends_eV": {"r²SCAN": [1.4, 1.2]}, "top_over_the_lowest_form_eV": {"r²SCAN": 1.4}}], "lowest_route_in_any_direction": {"hops_in_a_repeat": 7, "repeat_A": 2.74, "highest_hop": 2, "migration_barrier_eV": {"r²SCAN": 1.4, "PBEsol": 1.31, "RPBE": 1.24}}}, {"defect": "Mg as an interstitial, or on a site beside an interstitial Mo atom", "not_calculated": "The learned potential put this defect's forms, and any routes that it found, over 1 eV above another's."}], "at_the_boundary": [{"defect": "Mg on a site", "searched": {"PET-OMAD": {"starts": 30, "forms": 14}, "r²SCAN": {"forms": 2}}, "forms": [{"form": "A", "Mg": {"height_A": 0.0, "neighbours_A": {"Mo": [2.72, 2.72, 2.89, 2.89, 2.9, 2.91, 2.94, 2.94, 3.03, 3.04, 3.24, 3.25]}, "next_atom_beyond_those_A": 3.43, "Voronoi_volume_A3": 18.0, "from_the_nearest_Mo_site_A": 0.07, "Bader_charge_e": 1.56}, "over_the_lowest_form_eV": {"r²SCAN": 0.0}}], "lowest_form_over_the_lowest_state_of_Mg_here_eV": {"r²SCAN": 0.0, "PBEsol": 0.0, "RPBE": 0.0}}, {"defect": "Mg in place of Mo, with one Mo vacancy", "searched": {"PET-OMAD": {"starts": 292, "forms": 296, "paths": 541}, "r²SCAN": {"forms": 21, "paths": 9, "further_tops_looked_at": 4}}, "forms": [{"form": "A", "Mg": {"height_A": 1.06, "neighbours_A": {"Mo": [2.86, 2.93, 3.0, 3.05, 3.1, 3.11, 3.11, 3.16, 3.26, 3.29, 3.3, 3.41, 3.44, 3.54]}, "next_atom_beyond_those_A": 3.77, "Voronoi_volume_A3": 21.7, "from_the_nearest_Mo_site_A": 0.94, "Bader_charge_e": 1.55}, "emptiest_Mo_site_before_it_was_emptied": {"height_A": 0.39, "neighbours_A": {"Mo": [2.51, 2.57, 2.65, 2.66, 2.74, 2.78, 2.9, 2.93, 3.02, 3.02, 3.22, 3.24]}, "next_atom_beyond_those_A": 4.04, "Voronoi_volume_A3": 15.8}, "nearest_atom_to_that_site_now_A": 1.6, "Mg_to_that_A": 1.6, "over_the_lowest_form_eV": {"r²SCAN": 0.0}}, {"form": "B", "Mg": {"height_A": 0.03, "neighbours_A": {"Mo": [2.71, 2.72, 2.87, 2.87, 2.91, 2.91, 3.11, 3.12, 3.29, 3.3, 3.37]}, "next_atom_beyond_those_A": 3.65, "Voronoi_volume_A3": 20.2, "from_the_nearest_Mo_site_A": 1.41, "Bader_charge_e": 1.53}, "emptiest_Mo_site_before_it_was_emptied": {"height_A": 0.39, "neighbours_A": {"Mo": [2.51, 2.57, 2.65, 2.66, 2.74, 2.78, 2.9, 2.93, 3.02, 3.02, 3.22, 3.24]}, "next_atom_beyond_those_A": 4.04, "Voronoi_volume_A3": 15.8}, "nearest_atom_to_that_site_now_A": 1.42, "Mg_to_that_A": 1.42, "over_the_lowest_form_eV": {"r²SCAN": 0.67}}, {"form": "C", "Mg": {"height_A": 1.81, "neighbours_A": {"Mo": [2.59, 2.66, 2.7, 2.84, 2.87, 2.88, 2.99, 2.99, 3.01, 3.06, 3.11, 3.26, 3.31]}, "next_atom_beyond_those_A": 3.87, "Voronoi_volume_A3": 17.0, "from_the_nearest_Mo_site_A": 0.15, "Bader_charge_e": 1.54}, "emptiest_Mo_site_before_it_was_emptied": {"height_A": 0.39, "neighbours_A": {"Mo": [2.52, 2.56, 2.65, 2.67, 2.74, 2.78, 2.9, 2.93, 3.02, 3.02, 3.23, 3.24]}, "next_atom_beyond_those_A": 4.04, "Voronoi_volume_A3": 15.8}, "nearest_atom_to_that_site_now_A": 2.2, "Mg_to_that_A": 4.26, "over_the_lowest_form_eV": {"r²SCAN": 1.14}}, {"form": "D", "Mg": {"height_A": 0.34, "neighbours_A": {"Mo": [2.55, 2.6, 2.66, 2.71, 2.81, 2.82, 2.87, 2.91, 2.95, 3.04, 3.15, 3.23]}, "next_atom_beyond_those_A": 3.99, "Voronoi_volume_A3": 16.1, "from_the_nearest_Mo_site_A": 0.05, "Bader_charge_e": 1.53}, "emptiest_Mo_site_before_it_was_emptied": {"height_A": 0.39, "neighbours_A": {"Mo": [2.52, 2.56, 2.65, 2.67, 2.74, 2.78, 2.9, 2.93, 3.02, 3.02, 3.23, 3.24]}, "next_atom_beyond_those_A": 4.04, "Voronoi_volume_A3": 15.8}, "nearest_atom_to_that_site_now_A": 2.19, "Mg_to_that_A": 4.4, "over_the_lowest_form_eV": {"r²SCAN": 1.27}}, {"form": "E", "Mg": {"height_A": 1.64, "neighbours_A": {"Mo": [2.74, 2.78, 2.81, 2.83, 2.9, 2.92, 2.94, 3.05, 3.07, 3.18, 3.21, 3.27, 3.28]}, "next_atom_beyond_those_A": 3.82, "Voronoi_volume_A3": 18.5, "from_the_nearest_Mo_site_A": 0.32, "Bader_charge_e": 1.54}, "emptiest_Mo_site_before_it_was_emptied": {"height_A": 1.95, "neighbours_A": {"Mo": [2.66, 2.66, 2.67, 2.67, 2.68, 2.68, 2.78, 2.78, 3.05, 3.07, 3.08, 3.26, 3.26]}, "next_atom_beyond_those_A": 4.14, "Voronoi_volume_A3": 15.3}, "nearest_atom_to_that_site_now_A": 1.64, "Mg_to_that_A": 3.87, "host_atoms_well_off_their_sites": 2, "over_the_lowest_form_eV": {"r²SCAN": 1.46}}], "lowest_form_over_the_lowest_state_of_Mg_here_eV": {"r²SCAN": 0.62, "PBEsol": 0.71, "RPBE": 0.59}, "main_hops": [{"hop": 1, "between_forms": ["B", "D"], "atoms_that_move_A": [["Mo", 2.21], ["Mg", 1.41]], "Mg_at_the_top": {"height_A": 0.21, "neighbours_A": {"Mo": [2.59, 2.65, 2.65, 2.81, 2.91, 3.0, 3.05, 3.06, 3.08, 3.12, 3.18, 3.21]}, "next_atom_beyond_those_A": 3.74, "Voronoi_volume_A3": 17.7, "Bader_charge_e": 1.53}, "top_over_its_two_ends_eV": {"r²SCAN": [1.12, 0.51]}, "top_over_the_lowest_form_eV": {"r²SCAN": 1.79}}, {"hop": 2, "between_forms": ["one that isn't listed", "one that isn't listed"], "atoms_that_move_A": [["Mo", 2.14], ["Mo", 1.47]], "Mo_at_the_top": {"height_A": 0.03, "neighbours_A": {"Mo": [2.41, 2.43, 2.6, 2.65]}, "next_atom_beyond_those_A": 2.95, "Voronoi_volume_A3": 18.0, "Bader_charge_e": -0.06}, "top_over_the_lowest_form_eV": {"r²SCAN": 1.94}}, {"hop": 3, "between_forms": ["one that isn't listed", "one that isn't listed"], "atoms_that_move_A": [["Mo", 2.16], ["Mo", 1.47]], "Mo_at_the_top": {"height_A": 0.03, "neighbours_A": {"Mo": [2.41, 2.43, 2.6, 2.66]}, "next_atom_beyond_those_A": 2.95, "Voronoi_volume_A3": 18.1, "Bader_charge_e": -0.06}, "top_over_the_lowest_form_eV": {"r²SCAN": 1.96}}, {"hop": 4, "between_forms": ["one that isn't listed", "one that isn't listed"], "atoms_that_move_A": [["Mo", 1.74], ["Mo", 1.14]], "Mo_at_the_top": {"height_A": 1.25, "neighbours_A": {"Mo": [2.55, 2.55, 2.68, 2.71, 2.85, 2.98, 2.99, 3.08]}, "next_atom_beyond_those_A": 3.23, "Voronoi_volume_A3": 18.3, "Bader_charge_e": 0.01}, "top_over_the_lowest_form_eV": {"r²SCAN": 2.02}}, {"hop": 5, "between_forms": ["E", "C"], "atoms_that_move_A": [["Mo", 1.74], ["Mo", 1.14]], "Mo_at_the_top": {"height_A": 1.25, "neighbours_A": {"Mo": [2.55, 2.55, 2.68, 2.72, 2.84, 2.96, 3.0, 3.08]}, "next_atom_beyond_those_A": 3.23, "Voronoi_volume_A3": 18.3, "Bader_charge_e": 0.01}, "top_over_its_two_ends_eV": {"r²SCAN": [0.58, 0.89]}, "top_over_the_lowest_form_eV": {"r²SCAN": 2.03}}], "lowest_route_along_[310]": {"hops_in_a_repeat": 23, "repeat_A": {"[310]": 4.98, "[-130]": 4.98}, "highest_hop": 5, "migration_barrier_eV": {"r²SCAN": 2.03, "PBEsol": 1.96, "RPBE": 1.91}}, "lowest_route_along_[-130]": {"hops_in_a_repeat": 23, "repeat_A": {"[310]": 4.98, "[-130]": 4.98}, "highest_hop": 5, "migration_barrier_eV": {"r²SCAN": 2.03, "PBEsol": 1.96, "RPBE": 1.91}}}, {"defect": "Mg as an interstitial, or on a site beside an interstitial Mo atom", "searched": {"PET-OMAD": {"starts": 261, "forms": 115, "paths": 1338}, "r²SCAN": {"forms": 22, "paths": 16, "further_tops_looked_at": 16}}, "forms": [{"form": "A", "Mg": {"height_A": 0.05, "neighbours_A": {"Mo": [2.77, 2.82, 2.87, 2.88, 2.89, 2.95, 2.95, 2.96, 3.01, 3.05, 3.07, 3.13, 3.4, 3.41, 3.54, 3.59]}, "next_atom_beyond_those_A": 4.34, "Voronoi_volume_A3": 17.9, "from_the_nearest_Mo_site_A": 0.12, "Bader_charge_e": 1.56}, "Mo_atom_farthest_off_a_site": {"height_A": 0.65, "neighbours_A": {"Mo": [2.35, 2.41, 2.47, 2.55, 2.75, 2.75, 2.94, 2.95, 2.96, 3.02]}, "next_atom_beyond_those_A": 3.43, "Voronoi_volume_A3": 14.5, "from_the_nearest_Mo_site_A": 1.2}, "Mg_to_that_A": 4.77, "host_atoms_well_off_their_sites": 2, "over_the_lowest_form_eV": {"r²SCAN": 0.0}}, {"form": "B", "Mg": {"height_A": 1.57, "neighbours_A": {"Mo": [2.75, 2.84, 2.87, 2.89, 2.93, 2.94, 2.97, 3.09, 3.09, 3.11, 3.2, 3.24, 3.45]}, "next_atom_beyond_those_A": 3.51, "Voronoi_volume_A3": 18.7, "from_the_nearest_Mo_site_A": 0.21, "Bader_charge_e": 1.56}, "Mo_atom_farthest_off_a_site": {"height_A": 0.66, "neighbours_A": {"Mo": [2.44, 2.45, 2.58, 2.6, 2.62, 2.63]}, "next_atom_beyond_those_A": 2.91, "Voronoi_volume_A3": 14.8, "from_the_nearest_Mo_site_A": 1.72}, "Mg_to_that_A": 2.94, "host_atoms_well_off_their_sites": 1, "over_the_lowest_form_eV": {"r²SCAN": 0.09}}, {"form": "C", "Mg": {"height_A": 0.0, "neighbours_A": {"Mo": [2.71, 2.71, 2.86, 2.87, 2.9, 2.9, 2.93, 2.93, 2.98, 2.99, 3.29, 3.3, 3.45, 3.46, 3.49, 3.49]}, "next_atom_beyond_those_A": 4.45, "Voronoi_volume_A3": 17.6, "from_the_nearest_Mo_site_A": 0.02, "Bader_charge_e": 1.56}, "Mo_atom_farthest_off_a_site": {"height_A": 0.65, "neighbours_A": {"Mo": [2.36, 2.42, 2.46, 2.55, 2.74, 2.75, 2.94, 2.94, 2.99, 3.03]}, "next_atom_beyond_those_A": 3.42, "Voronoi_volume_A3": 14.5, "from_the_nearest_Mo_site_A": 1.18}, "Mg_to_that_A": 6.09, "host_atoms_well_off_their_sites": 2, "over_the_lowest_form_eV": {"r²SCAN": 0.09}}, {"form": "D", "Mg": {"height_A": 0.02, "neighbours_A": {"Mo": [2.78, 2.83, 2.86, 2.94, 2.95, 2.95, 2.99, 3.04, 3.08, 3.11, 3.2, 3.28, 3.43, 3.44, 3.47, 3.51]}, "next_atom_beyond_those_A": 3.97, "Voronoi_volume_A3": 18.8, "from_the_nearest_Mo_site_A": 0.16, "Bader_charge_e": 1.56}, "Mo_atom_farthest_off_a_site": {"height_A": 0.67, "neighbours_A": {"Mo": [2.43, 2.43, 2.58, 2.61, 2.61, 2.63]}, "next_atom_beyond_those_A": 2.91, "Voronoi_volume_A3": 15.0, "from_the_nearest_Mo_site_A": 1.72}, "Mg_to_that_A": 3.43, "host_atoms_well_off_their_sites": 1, "over_the_lowest_form_eV": {"r²SCAN": 0.13}}, {"form": "E", "Mg": {"height_A": 0.73, "neighbours_A": {"Mo": [2.4, 2.44, 2.47, 2.61, 2.77, 2.78, 2.86, 2.88, 2.88, 3.04]}, "next_atom_beyond_those_A": 3.44, "Voronoi_volume_A3": 14.6, "from_the_nearest_Mo_site_A": 1.32, "Bader_charge_e": 1.5}, "host_atoms_well_off_their_sites": 1, "over_the_lowest_form_eV": {"r²SCAN": 0.27}}, {"form": "F", "Mg": {"height_A": 0.73, "neighbours_A": {"Mo": [2.4, 2.45, 2.47, 2.61, 2.77, 2.77, 2.85, 2.88, 2.89, 3.04]}, "next_atom_beyond_those_A": 3.44, "Voronoi_volume_A3": 14.6, "from_the_nearest_Mo_site_A": 1.32, "Bader_charge_e": 1.5}, "host_atoms_well_off_their_sites": 1, "over_the_lowest_form_eV": {"r²SCAN": 0.3}}, {"form": "G", "Mg": {"height_A": 0.03, "neighbours_A": {"Mo": [2.73, 2.73, 2.89, 2.9, 2.91, 2.94, 2.95, 2.96, 2.97, 3.06, 3.27, 3.34]}, "next_atom_beyond_those_A": 3.46, "Voronoi_volume_A3": 18.1, "from_the_nearest_Mo_site_A": 0.08, "Bader_charge_e": 1.56}, "Mo_atom_farthest_off_a_site": {"height_A": 1.37, "neighbours_A": {"Mo": [2.38, 2.43, 2.52, 2.54, 2.66, 2.74]}, "next_atom_beyond_those_A": 3.02, "Voronoi_volume_A3": 15.8, "from_the_nearest_Mo_site_A": 1.71}, "Mg_to_that_A": 4.25, "host_atoms_well_off_their_sites": 3, "over_the_lowest_form_eV": {"r²SCAN": 0.85}}], "lowest_form_over_the_lowest_state_of_Mg_here_eV": {"r²SCAN": 1.98, "PBEsol": 2.0, "RPBE": 1.85}, "main_hops": [{"hop": 1, "between_forms": ["F", "E"], "atoms_that_move_A": [["Mg", 1.49], ["Mo", 0.85], ["Mo", 0.84]], "Mg_at_the_top": {"height_A": 0.77, "neighbours_A": {"Mo": [2.42, 2.42, 2.61, 2.61, 2.62, 2.62, 2.74]}, "next_atom_beyond_those_A": 3.07, "Voronoi_volume_A3": 15.0, "Bader_charge_e": 1.49}, "top_over_its_two_ends_eV": {"r²SCAN": [0.23, 0.26]}, "top_over_the_lowest_form_eV": {"r²SCAN": 0.53}}, {"hop": 2, "between_forms": ["G", "D"], "atoms_that_move_A": [["Mo", 1.42], ["Mo", 1.13], ["Mo", 1.02]], "Mo_at_the_top": {"height_A": 1.39, "neighbours_A": {"Mo": [2.58, 2.6, 2.62, 2.65, 2.87, 2.88, 2.97, 2.99, 3.12]}, "next_atom_beyond_those_A": 3.3, "Voronoi_volume_A3": 17.5, "Bader_charge_e": 0.09}, "top_over_its_two_ends_eV": {"r²SCAN": [0.35, 1.07]}, "top_over_the_lowest_form_eV": {"r²SCAN": 1.2}}], "lowest_route_along_[310]": {"hops_in_a_repeat": 28, "repeat_A": {"[310]": 4.98, "[-130]": 4.98}, "highest_hop": 2, "migration_barrier_eV": {"r²SCAN": 1.2, "PBEsol": 1.29, "RPBE": 1.13}}, "lowest_route_along_[-130]": {"hops_in_a_repeat": 28, "repeat_A": {"[310]": 4.98, "[-130]": 4.98}, "highest_hop": 2, "migration_barrier_eV": {"r²SCAN": 1.2, "PBEsol": 1.29, "RPBE": 1.13}}}], "result": {"in the perfect crystal": {"carried_in_r²SCAN_by": "Mg in place of Mo, with one Mo vacancy", "activation_energy_eV": {"r²SCAN": 4.31, "PBEsol": 4.15, "RPBE": 3.86}}, "along [310]": {"carried_in_r²SCAN_by": "Mg in place of Mo, with one Mo vacancy", "activation_energy_eV": {"r²SCAN": 2.65, "PBEsol": 2.67, "RPBE": 2.5}}, "along [-130]": {"carried_in_r²SCAN_by": "Mg in place of Mo, with one Mo vacancy", "activation_energy_eV": {"r²SCAN": 2.65, "PBEsol": 2.67, "RPBE": 2.5}}, "segregation_energy_eV_negative_if_bound": {"r²SCAN": -0.33, "PBEsol": -0.26, "RPBE": -0.3}, "easiest_top_over_the_lowest_state_in_the_perfect_crystal_eV": {"r²SCAN": 2.32, "PBEsol": 2.41, "RPBE": 2.19}, "easiest_direction_less_the_perfect_crystal_eV": {"r²SCAN": -1.67, "PBEsol": -1.47, "RPBE": -1.36}, "agreement": "The methods agree on the sign. In r²SCAN, PBEsol and RPBE the activation energy is lower along the boundary. They span 0.31 eV, or 19% of the largest.", "with_the_segregation_energy_counted": {"about": "That difference plus the segregation energy is the change in the activation energy of the flux of Mg, while it's dilute and in equilibrium with the perfect crystal. A strongly bound one soon fills its sites, and then gains less.", "easiest_direction_less_the_perfect_crystal_eV": {"r²SCAN": -2.0, "PBEsol": -1.74, "RPBE": -1.67}, "agreement": "The methods agree on the sign. In r²SCAN, PBEsol and RPBE that flux has a lower activation energy along the boundary. They span 0.33 eV, or 17% of the largest."}, "log10_rates": {"about": "The common logarithm of (kT/h) exp(−E/kT), per second, with that activation energy as E. The prefactor is assumed, and entropies and correlation are left out, so it may be off by a few powers of ten.", "at_100_C": {"easiest direction": {"r²SCAN": -22.9, "PBEsol": -23.2, "RPBE": -20.9, "spread": 2.3}, "perfect crystal": {"r²SCAN": -45.3, "PBEsol": -43.2, "RPBE": -39.2, "spread": 6.1}}, "at_400_C": {"easiest direction": {"r²SCAN": -6.7, "PBEsol": -6.8, "RPBE": -5.6, "spread": 1.2}, "perfect crystal": {"r²SCAN": -19.1, "PBEsol": -17.9, "RPBE": -15.8, "spread": 3.3}}}}, "structures": {"of": "Mg in place of Mo, with one Mo vacancy, at the boundary, relaxed in r²SCAN", "cell_A": [[9.9636, 0.0, 0.0], [0.0, 9.9636, 0.0], [-1.9842, 1.9842, 26.1971]], "boundary_at_z_A": 13.1, "symbols": "Mo Mo Mo Mo Mo Mo Mo Mo Mo Mo Mo Mo Mo Mo Mo Mo Mo Mo Mo Mo Mo Mo Mo Mo Mo Mo Mo Mo Mo Mo Mo Mo Mo Mo Mo Mo Mo Mo Mo Mo Mo Mo Mo Mo Mo Mo Mo Mo Mo Mo Mo Mo Mo Mo Mo Mo Mo Mo Mo Mo Mo Mo Mo Mo Mo Mo Mo Mo Mo Mo Mo Mo Mo Mo Mo Mo Mo Mo Mo Mo Mo Mo Mo Mo Mo Mo Mo Mo Mo Mo Mo Mo Mo Mo Mo Mo Mo Mo Mo Mo Mo Mo Mo Mo Mo Mo Mo Mo Mo Mo Mo Mo Mo Mo Mo Mo Mo Mo Mo Mo Mo Mo Mo Mo Mo Mo Mo Mo Mo Mo Mo Mo Mo Mo Mo Mo Mo Mo Mo Mo Mo Mo Mo Mo Mo Mo Mo Mo Mo Mo Mo Mo Mo Mo Mo Mo Mo Mo Mo Mo Mo Mo Mg", "lowest_form_A": [[8.54, 0.08, 0.0], [5.4, 1.92, 0.0], [1.43, -0.25, 0.39], [2.55, 2.24, 0.39], [3.64, 0.35, 1.73], [5.33, -3.34, 1.73], [6.58, -0.43, 1.92], [7.37, 2.43, 1.92], [4.48, 3.49, 1.95], [4.99, 2.98, 24.25], [3.92, 5.87, 24.27], [6.05, 0.1, 24.27], [3.14, -1.15, 24.47], [1.84, 2.14, 24.47], [3.74, 1.05, 25.81], [1.25, -0.07, 25.81], [13.52, 5.06, 0.0], [10.38, 6.9, 0.0], [6.41, 4.73, 0.39], [7.53, 7.23, 0.39], [8.62, 5.33, 1.73], [10.31, 1.65, 1.73], [11.56, 4.55, 1.92], [12.35, 7.41, 1.92], [9.46, 8.47, 1.95], [9.97, 7.96, 24.25], [8.91, 10.85, 24.27], [11.03, 5.08, 24.27], [8.13, 3.83, 24.47], [6.83, 7.12, 24.47], [8.72, 6.03, 25.81], [6.23, 4.91, 25.81], [1.5, -0.45, 3.4], [2.49, 2.47, 3.4], [4.49, -1.48, 3.41], [5.46, 1.51, 3.42], [8.49, 0.5, 3.42], [5.48, -3.46, 4.96], [3.49, 0.51, 4.96], [7.47, 2.51, 4.99], [6.48, -0.48, 5.0], [4.49, 3.51, 5.01], [1.5, -0.46, 6.56], [4.49, -1.46, 6.55], [2.5, 2.53, 6.56], [5.48, 1.53, 6.58], [8.48, 0.52, 6.56], [0.5, 1.55, 8.11], [3.49, 0.55, 8.12], [2.51, -2.44, 8.12], [6.48, -0.45, 8.16], [4.5, 3.53, 8.17], [1.49, -0.43, 9.7], [4.51, -1.46, 9.68], [5.48, 1.57, 9.74], [2.51, 2.61, 9.73], [8.48, 0.51, 9.7], [0.55, 1.58, 11.19], [2.6, -2.38, 11.19], [3.4, 0.56, 11.17], [4.58, 3.52, 11.45], [6.37, -0.33, 11.36], [2.49, 2.93, 12.85], [1.44, 0.02, 13.12], [4.43, -1.57, 12.85], [6.75, 1.96, 13.49], [4.23, 0.98, 13.51], [6.11, -0.22, 14.82], [4.91, 3.04, 14.9], [1.93, 1.83, 15.02], [-0.93, 1.04, 15.05], [2.96, -1.11, 15.01], [6.93, 1.92, 16.5], [4.02, 0.93, 16.48], [2.98, 3.92, 16.46], [4.95, -2.08, 16.46], [1.0, -0.07, 16.51], [4.97, 2.94, 18.05], [5.97, -0.07, 18.03], [-1.0, 0.95, 18.09], [1.99, 1.94, 18.09], [2.99, -1.06, 18.08], [6.97, 1.96, 19.64], [2.99, 3.94, 19.63], [3.98, 0.95, 19.64], [4.97, -2.04, 19.63], [1.0, -0.05, 19.64], [4.98, 2.96, 21.19], [5.98, -0.03, 21.19], [3.98, 5.94, 21.18], [1.98, 1.97, 21.24], [3.0, -1.03, 21.24], [6.97, 1.99, 22.78], [2.99, 3.95, 22.78], [0.0, 2.97, 22.78], [3.95, 0.97, 22.79], [1.04, -0.02, 22.79], [6.48, 4.53, 3.4], [7.47, 7.45, 3.41], [9.47, 3.5, 3.42], [10.44, 6.49, 3.42], [13.47, 5.49, 3.42], [10.46, 1.53, 4.96], [8.48, 5.49, 4.95], [12.46, 7.5, 5.0], [11.47, 4.51, 5.0], [9.47, 8.49, 5.01], [6.48, 4.52, 6.55], [9.47, 3.52, 6.56], [7.48, 7.5, 6.57], [10.46, 6.51, 6.56], [13.46, 5.51, 6.58], [5.49, 6.52, 8.14], [8.47, 5.52, 8.11], [7.47, 2.53, 8.12], [11.48, 4.54, 8.16], [9.48, 8.5, 8.16], [6.46, 4.54, 9.7], [9.51, 3.52, 9.7], [10.48, 6.51, 9.7], [7.47, 7.54, 9.72], [13.48, 5.5, 9.76], [5.46, 6.51, 11.3], [7.58, 2.57, 11.17], [8.42, 5.45, 11.16], [9.63, 8.35, 11.37], [11.41, 4.74, 11.44], [7.41, 7.71, 12.71], [8.58, 10.24, 12.7], [6.59, 4.68, 12.92], [9.49, 3.15, 13.07], [11.57, 7.09, 13.4], [9.17, 5.9, 13.51], [11.06, 4.84, 14.85], [9.78, 8.12, 14.79], [6.85, 6.81, 14.99], [7.98, 3.93, 15.07], [11.94, 6.87, 16.44], [8.98, 5.94, 16.48], [7.95, 8.9, 16.51], [9.96, 2.97, 16.52], [5.93, 4.92, 16.47], [9.95, 7.92, 18.02], [10.96, 4.93, 18.04], [3.97, 5.92, 18.01], [6.96, 6.92, 18.07], [7.96, 3.94, 18.1], [11.95, 6.93, 19.62], [7.96, 8.92, 19.64], [8.96, 5.94, 19.64], [9.97, 2.95, 19.65], [5.98, 4.94, 19.64], [9.96, 7.94, 21.18], [10.96, 4.96, 21.2], [8.97, 10.92, 21.21], [6.96, 6.95, 21.24], [7.98, 3.95, 21.24], [11.95, 6.98, 22.77], [7.98, 8.93, 22.78], [4.98, 7.95, 22.78], [8.93, 5.95, 22.79], [6.02, 4.97, 22.79], [4.01, 5.72, 14.16]], "top_of_the_easiest_route_A": [[8.54, 0.08, 0.0], [5.4, 1.92, 0.0], [1.43, -0.25, 0.39], [2.55, 2.24, 0.39], [3.64, 0.35, 1.73], [5.33, -3.34, 1.73], [6.58, -0.43, 1.92], [7.37, 2.43, 1.92], [4.48, 3.49, 1.95], [4.99, 2.98, 24.25], [3.92, 5.87, 24.27], [6.05, 0.1, 24.27], [3.14, -1.15, 24.47], [1.84, 2.14, 24.47], [3.74, 1.05, 25.81], [1.25, -0.07, 25.81], [13.52, 5.06, 0.0], [10.38, 6.9, 0.0], [6.41, 4.73, 0.39], [7.53, 7.23, 0.39], [8.62, 5.33, 1.73], [10.31, 1.65, 1.73], [11.56, 4.55, 1.92], [12.35, 7.41, 1.92], [9.46, 8.47, 1.95], [9.97, 7.96, 24.25], [8.91, 10.85, 24.27], [11.03, 5.08, 24.27], [8.13, 3.83, 24.47], [6.83, 7.12, 24.47], [8.72, 6.03, 25.81], [6.23, 4.91, 25.81], [1.51, -0.46, 3.4], [2.49, 2.45, 3.41], [4.49, -1.49, 3.42], [5.46, 1.5, 3.42], [8.49, 0.5, 3.42], [5.49, -3.48, 4.95], [3.5, 0.49, 4.97], [7.48, 2.49, 4.99], [6.49, -0.5, 5.0], [4.5, 3.49, 5.01], [1.52, -0.5, 6.56], [4.5, -1.5, 6.56], [2.52, 2.48, 6.57], [5.5, 1.49, 6.58], [8.51, 0.49, 6.56], [0.54, 1.48, 8.12], [3.53, 0.5, 8.17], [2.52, -2.49, 8.18], [6.5, -0.49, 8.15], [4.51, 3.48, 8.16], [1.54, -0.46, 9.72], [4.55, -1.46, 9.7], [5.52, 1.5, 9.76], [2.55, 2.5, 9.73], [8.5, 0.46, 9.71], [0.57, 1.52, 11.18], [3.56, 0.45, 11.47], [4.6, 3.41, 11.35], [6.39, -0.45, 11.3], [2.64, 2.55, 12.79], [3.48, 5.27, 12.76], [1.09, 0.01, 13.25], [4.83, -2.1, 13.16], [6.5, 1.97, 13.34], [3.36, -0.39, 14.35], [6.03, -0.11, 14.78], [4.7, 3.05, 14.76], [1.83, 1.9, 15.05], [-1.07, 1.1, 15.01], [6.87, 1.99, 16.47], [3.98, 1.04, 16.53], [2.97, 3.99, 16.53], [4.94, -1.96, 16.48], [0.97, -0.05, 16.49], [4.94, 2.98, 18.05], [5.95, 0.0, 18.03], [-1.03, 0.99, 18.07], [1.95, 1.98, 18.09], [2.96, -1.0, 18.03], [6.94, 1.99, 19.63], [2.97, 3.98, 19.64], [3.96, 0.99, 19.65], [4.96, -1.99, 19.64], [0.98, -0.01, 19.64], [4.97, 2.99, 21.19], [5.96, 0.0, 21.2], [3.97, 5.97, 21.2], [1.97, 1.99, 21.24], [2.98, -1.0, 21.22], [6.97, 2.01, 22.78], [2.99, 3.96, 22.78], [-0.0, 2.98, 22.78], [3.94, 0.98, 22.8], [1.03, -0.0, 22.8], [6.49, 4.52, 3.4], [7.48, 7.44, 3.4], [9.47, 3.49, 3.41], [10.45, 6.48, 3.42], [13.48, 5.48, 3.42], [10.47, 1.5, 4.96], [8.49, 5.47, 4.96], [12.46, 7.47, 5.01], [11.48, 4.48, 5.0], [9.49, 8.47, 5.01], [6.49, 4.48, 6.54], [9.49, 3.49, 6.56], [7.5, 7.47, 6.55], [10.48, 6.48, 6.55], [13.47, 5.48, 6.56], [5.5, 6.48, 8.09], [8.5, 5.48, 8.11], [7.5, 2.49, 8.12], [11.48, 4.47, 8.15], [9.5, 8.46, 8.15], [6.49, 4.48, 9.68], [9.53, 3.47, 9.71], [10.48, 6.46, 9.67], [7.52, 7.49, 9.69], [13.46, 5.42, 9.69], [5.47, 6.44, 11.13], [7.6, 2.55, 11.18], [8.4, 5.4, 11.18], [9.67, 8.32, 11.35], [11.38, 4.58, 11.39], [7.51, 7.68, 12.68], [8.48, 10.21, 12.68], [6.37, 4.93, 13.1], [9.52, 2.99, 13.09], [11.74, 7.13, 13.77], [9.26, 5.87, 13.5], [11.14, 4.76, 14.78], [9.7, 8.15, 14.81], [6.93, 6.87, 15.01], [4.08, 6.05, 15.05], [7.9, 3.94, 14.98], [11.92, 6.99, 16.42], [8.98, 5.97, 16.48], [7.91, 8.98, 16.51], [9.9, 3.0, 16.51], [5.97, 4.95, 16.5], [9.93, 7.97, 18.01], [10.95, 4.98, 18.03], [3.97, 5.99, 18.08], [6.95, 6.98, 18.08], [7.94, 3.98, 18.08], [11.94, 6.98, 19.61], [7.95, 8.96, 19.63], [8.96, 5.98, 19.63], [9.94, 2.98, 19.64], [5.96, 4.99, 19.64], [9.95, 7.96, 21.18], [10.95, 4.98, 21.19], [8.96, 10.95, 21.2], [6.95, 6.97, 21.24], [7.97, 3.98, 21.24], [11.95, 6.99, 22.77], [7.97, 8.94, 22.78], [4.98, 7.97, 22.78], [8.93, 5.97, 22.79], [6.01, 4.99, 22.8], [2.58, -2.4, 11.3]]}, "run_times": ["search for forms and paths on the learned potential PET-OMAD, 19 runs (163 to 165 atoms): 1 to 714 s each on 8 vCPUs (AMD EPYC 9755).", "search for forms and paths on the learned potential PET-OMAD, 4 runs (163 to 165 atoms): 23 to 5,827 s each on 16 vCPUs (AMD EPYC 9755, Intel Xeon Platinum 8488C).", "force constants on the learned potential PET-OMAD, from which DFT's optimiser starts, 21 runs (163 to 165 atoms): 39 to 190 s each on 8 vCPUs (AMD EPYC 9755).", "r²SCAN relaxations of forms, paths and saddles in the DFT code, 29 runs (163 to 165 atoms): 12 to 252 s each on one H100.", "r²SCAN single point, with a search for lower electronic states, in the DFT code, 25 runs (127 to 165 atoms): 32 to 60 s each on one H100.", "PBEsol stresses of the perfect crystal, for its lattice, in the DFT code (1 atoms): 5 s on 16 vCPUs (AMD EPYC).", "PBEsol single point, with a search for lower electronic states, in the DFT code, 10 runs (127 to 165 atoms): 23 to 33 s each on one H100.", "RPBE stresses of the perfect crystal, for its lattice, in the DFT code (1 atoms): 4 s on 16 vCPUs (AMD EPYC).", "RPBE single point, with a search for lower electronic states, in the DFT code, 9 runs (127 to 165 atoms): 19 to 29 s each on one H100.", "r²SCAN single point, with a search for lower electronic states, in the DFT code (164 atoms): 46 s on one H200.", "RPBE single point, with a search for lower electronic states, in the DFT code (164 atoms): 23 s on one H200.", "search for forms and paths on the learned potential PET-MAD, 7 runs (127 to 129 atoms): 3 to 3,639 s each on 8 vCPUs (AMD EPYC, Intel Xeon).", "r²SCAN relaxations of forms, paths and saddles in the DFT code, 5 runs (127 to 128 atoms): 361 to 1,379 s each on 8 vCPUs (AMD EPYC 9755).", "r²SCAN single point, with a search for lower electronic states, in the DFT code (128 atoms): 265 s on 16 vCPUs (AMD EPYC).", "PBEsol single point, with a search for lower electronic states, in the DFT code (128 atoms): 143 s on 16 vCPUs (AMD EPYC).", "RPBE single point, with a search for lower electronic states, in the DFT code (128 atoms): 108 s on 16 vCPUs (AMD EPYC)."]}